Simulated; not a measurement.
{"property": "core-level binding energies and their shifts (XPS)", "surface": "bare amorphous Al₂O₃", "species": "WF6 (tungsten hexafluoride), after a reaction on the surface. It is split into F5W (bonded to the surface's Al and O) and F (bonded to the surface's Al). Within the adsorbate 1 W–F bond opened. Within the slab 1 Al–O bond opened and 1 Al–O bond formed.", "structure_from": "r²SCAN+rVV10 in our DFT code relaxed it, after a search with a learned potential. That search was for the whole adsorbate and met this product on the way, so other products may lie lower, and the barrier to it wasn't calculated. In that functional it lies at -3.31 eV from the clean slab and the free adsorbate.", "series": ["Core levels of the products of the adsorption of WF6 on bare Al₂O₃, changing its form and face", "Core levels of the products of the adsorption of WF6 on amorphous Al₂O₃, changing how the surface is ended"], "slab": "The slab was cut from a glass that the learned potential PET-MAD-S 1.6 quenched from the melt, and that r²SCAN+rVV10 relaxed to zero stress. Its lower part is held, and carries three split water molecules. That potential placed the water, and annealed the slab, and r²SCAN+rVV10 then chose among several forms. Here its cell has 36 Al, 57 O, 6 H, W and 6 F in all, on 1.11 nm², which makes 0.90 of the added species per nm². This is one patch of 1.1 nm² of one glass, whose sites differ from each other and from other patches'.", "definition": "A binding energy is the energy that takes one electron out of that atom's core shell, with the other electrons relaxed and the nuclei held, as in the main line of an X-ray photoelectron spectrum (XPS). It counts from the clean face's vacuum level, with the substrate's own lines held where they are on the clean face, as spectra are aligned in practice. A measured spectrum counts from the sample's Fermi level, and so lies several eV lower, so it's the distances between the lines here, the substrate's included, that compare with one. A shift is this line less the other, so that a positive one is a higher binding energy. Its initial-state part is the change in the depth of the shell's Kohn–Sham level without a hole, and its final-state part is the rest, which is negative where the hole is better screened. Satellites, multiplets and vibrations are left out.", "method": "Plane-wave PAW DFT in VASP 6.6.1, in r²SCAN, HSE06 and PBEsol, all on that one structure, with a cutoff of 450 eV, real-space projectors, Gaussian smearing of 0.05 eV, the Γ point, and the Coulomb kernel cut off across the vacuum. The PAW files are Al_GW, O, H, W_sv_GW and F. Each energy is the difference of two self-consistent total energies, with and without the hole (ΔSCF). The hole is spherical and has no spin, and the rest of the core is frozen. The runs have no spin. The electron leaves the slab. Our own classical correction turns the thin slab, with a hole in every cell, into a thick solid with one hole. It treats the hole as a charge in a layered dielectric (after Komsa and Pasquarello, Phys. Rev. Lett. 110, 095505, 2013), whose permittivity is the slab's own answer to a field in r²SCAN. With a hole the bands' fillings are held, with few or no empty bands, so VASP's warnings of too few bands and of their order are expected. The energy is minimised until a step gains under 3 meV, or for at most 16 steps (twice, if those still gain over 30), in PBEsol from the ground state's orbitals, and then in each other functional from the last one's. That aims at the state which grows out of the ground state, though where the hole pulls an empty level down, electrons can drift into it. Charges are Bader's, from critic2, and count the hole's own. They're only a rough guide to a shift, since a hole makes its atom's basin swell, and the border between two atoms of one element moves easily. So a species' gain of Bader electrons overstates what the hole draws from the slab, most of all where its atom is bonded to the surface. A bond here is a distance within about 0.4 Å of the sum of two covalent radii.", "scale": "The calculation gives only differences, so each functional is made to match one measured line of each element, which no shift depends on: W 4f7/2 at 31.4 eV from the Fermi level in tungsten (as given by the X-Ray Data Booklet), with HSE06 made to match r²SCAN on a smaller cell of it; F 1s at 694.31 eV in HF gas (as given by Beach, 1985); O 1s at 539.9 eV in H2O gas (as given by Ozaki et al., 2016); Al 2p3/2 at 72.7 eV from the Fermi level in aluminium (as given by Preobrajenski et al., 2021), with HSE06 made to match r²SCAN on AlCl3 gas instead. ", "known_errors": "Our lab check was on OH, water and small molecules on oxides, half of them on TiO₂. r²SCAN missed 14 measured shifts between two lines of one element in one sample by 0.30 eV on average, or 11% of their mean size (HSE06 by 0.31 eV and PBEsol by 0.29 eV), and by 1.1 at most, and had the right sign in 14 of the 14 of 0.2 eV or more. It missed 4 distances between lines of unlike elements by 0.34 eV on average, or 0.16% (HSE06 by 0.26 eV and PBEsol by 0.53 eV), and by 0.5 at most. That met our own marks. It had no case like this one, with such a species on this sort of substrate, so these values' errors may be larger. A transition metal's own line in a compound is less sure: r²SCAN missed 6 measured shifts of Ti, Cr, Fe and Co between gases by 0.45 eV on average, or 18% (HSE06 by 0.30 eV). The scale of W and Al is set in a metallic crystal, and carries over to other materials less well. On such scales r²SCAN's binding energies of gases were off from measurements by -0.1 to +0.1 eV for Sn, -1.2 to -0.3 eV for Ti, -1.1 to -0.3 eV for Cr, +0.3 to +0.4 eV for Fe and +0.2 to +0.9 eV for Co (at most 0.3%), and no other element was tested. A distance between such a line and another element's has that error too, and shifts between like compounds should be surer. On the molecules by which we chose the PAW files, r²SCAN's shifts differed on average from those of all-electron PySCF, whose whole core relaxes, by 0.07 eV for W (1%; 4 molecules; 0.03 eV in the final-state part alone), 0.03 eV for F (3%; 8 molecules; 0.01 eV in the final-state part alone), 0.03 eV for O (2%; 8 molecules; 0.05 eV in the final-state part alone) and 0.15 eV for Al (6%; 6 molecules; 0.09 eV in the final-state part alone). In tests on a few insulators and semiconductors, a line moved by 0.03 eV on average and 0.16 at most with the holes twice as far apart, at the same coverage (21 holes, in PBEsol); by 0.03 eV on average and 0.10 at most with a thicker slab (9 holes, in PBEsol); by 0.01 eV on average and 0.08 at most with a finer k-mesh (15 holes, in PBEsol); by 0.03 eV on average and 0.13 at most with a cutoff of 600 eV and exact projectors (9 holes, in r²SCAN). Between our thin slabs of one compound, the distance of the substrate's own lines from each other varies by up to about 0.4 eV (0.7 in SrTiO₃). No shift of a surface species from a free molecule was checked against measurements, and such a one also has the error of the face's vacuum level. The lines are for this coverage, and include the field of the species in the other cells. In three PBEsol tests outside metals, a quarter of the coverage moved a line by 0.14 to 0.37 eV, or 14 to 27% of the species' change to the vacuum level. A line also depends on its structure: bonds 0.02 Å shorter moved one molecule's Hf 4f by 0.22 eV.", "not_calculated": "The lines of 3 further sorts of atom in or beside the species.", "substrate": {"about": "Its own lines are of a hole on one atom near the clean slab's middle, which is only 4 Å under its outermost atoms, moved by their initial-state shifts to the mean of that element's atoms there.", "binding_energy_eV": {"Al 2p3/2": {"r²SCAN": 80.01, "HSE06": 79.96, "PBEsol": 79.77}, "O 1s": {"r²SCAN": 536.87, "HSE06": 536.83, "PBEsol": 536.89}}, "standard_deviation_of_those_atoms'_levels_in_r²SCAN_eV": {"Al": 0.31, "O": 0.49}, "electronic_permittivity_in_the_slab's_middle_in_r²SCAN": 2.8, "change_of_the_vacuum_level_from_the_clean_face's_in_r²SCAN_eV": 0.28}, "lines": [{"line": "W 4f7/2", "atom": "W1", "which_is": "W in F5W, bonded to 5 F, and to 2 O of the surface", "atoms_like_it_with_itself": 1, "bond_lengths_ang": {"F": [1.84, 1.84, 1.84, 2.0, 2.12], "surface O": [1.89, 2.02]}, "height_over_the_clean_face's_outermost_heavy_atom_ang": 1.5, "rerun": "So r²SCAN and HSE06 were run again from r²SCAN's own ground state, which stops sooner, with less of that transfer, and those are the values here. Where a transfer is real, the first value may be the better one. PBEsol's correction for the images takes the new dipole too. At first r²SCAN gave 43.02 eV.", "doubt": "Its energy was slow to settle, probably as electrons drifted into a level that the hole pulls down. So every functional's value may include some or all of that transfer, and a measured line may be split, or lie higher. The functionals differ by over 1 eV, which is far more than usual.", "binding_energy_eV": {"r²SCAN": 43.27, "HSE06": 43.89, "PBEsol": 42.54}, "shifts": [{"from": "free WF6's W bonded to 6 F", "eV": {"r²SCAN": -2.6, "HSE06": -2.56, "PBEsol": -2.64}, "initial-state_part_in_r²SCAN_eV": -0.34, "final-state_part_in_r²SCAN_eV": -2.26}], "in_r²SCAN": {"bader_charge_without_and_with_the_hole_e": [3.29, 3.07], "species'_gain_of_bader_electrons_with_the_hole": 0.74, "correction_for_the_hole's_images_already_included_eV": 2.68}}, {"line": "F 1s", "atom": "F2", "which_is": "F, bonded to Al of the surface", "atoms_like_it_with_itself": 1, "bond_lengths_ang": {"surface Al": [1.71]}, "height_over_the_clean_face's_outermost_heavy_atom_ang": -0.3, "binding_energy_eV": {"r²SCAN": 690.54, "HSE06": 690.44, "PBEsol": 690.51}, "shifts": [{"from": "free WF6's F bonded to W", "eV": {"r²SCAN": -2.85, "HSE06": -3.01, "PBEsol": -2.83}, "initial-state_part_in_r²SCAN_eV": -2.47, "final-state_part_in_r²SCAN_eV": -0.38}], "in_r²SCAN": {"bader_charge_without_and_with_the_hole_e": [-0.86, -0.03], "species'_gain_of_bader_electrons_with_the_hole": 0.06, "correction_for_the_hole's_images_already_included_eV": 2.75}}, {"line": "F 1s", "atom": "F3", "which_is": "F in F5W, bonded to W, and to Al of the surface", "atoms_like_it_with_itself": 1, "bond_lengths_ang": {"W": [2.0], "surface Al": [1.99]}, "height_over_the_clean_face's_outermost_heavy_atom_ang": 1.0, "doubt": "Its energy was slow to settle, probably as electrons drifted into a level that the hole pulls down. So every functional's value may include some or all of that transfer, and a measured line may be split, or lie higher. ", "binding_energy_eV": {"r²SCAN": 691.59, "HSE06": 691.59, "PBEsol": 691.54}, "shifts": [{"from": "free WF6's F bonded to W", "eV": {"r²SCAN": -1.8, "HSE06": -1.86, "PBEsol": -1.8}, "initial-state_part_in_r²SCAN_eV": -0.97, "final-state_part_in_r²SCAN_eV": -0.83}], "in_r²SCAN": {"bader_charge_without_and_with_the_hole_e": [-0.71, -0.01], "species'_gain_of_bader_electrons_with_the_hole": 0.19, "correction_for_the_hole's_images_already_included_eV": 2.93}}, {"line": "F 1s", "atom": "F4", "which_is": "F in F5W, bonded to W, and to Al of the surface", "atoms_like_it_with_itself": 1, "bond_lengths_ang": {"W": [2.12], "surface Al": [1.78]}, "height_over_the_clean_face's_outermost_heavy_atom_ang": 1.4, "doubt": "Its energy was slow to settle, probably as electrons drifted into a level that the hole pulls down. So every functional's value may include some or all of that transfer, and a measured line may be split, or lie higher. ", "binding_energy_eV": {"r²SCAN": 692.68, "HSE06": 692.7, "PBEsol": 692.58}, "shifts": [{"from": "free WF6's F bonded to W", "eV": {"r²SCAN": -0.71, "HSE06": -0.75, "PBEsol": -0.77}, "initial-state_part_in_r²SCAN_eV": -0.16, "final-state_part_in_r²SCAN_eV": -0.55}], "in_r²SCAN": {"bader_charge_without_and_with_the_hole_e": [-0.76, -0.02], "species'_gain_of_bader_electrons_with_the_hole": 0.2, "correction_for_the_hole's_images_already_included_eV": 2.96}}, {"line": "F 1s", "atom": "F5", "which_is": "F in F5W, bonded to W", "atoms_like_it_with_itself": 3, "bond_lengths_ang": {"W": [1.84]}, "height_over_the_clean_face's_outermost_heavy_atom_ang": 2.0, "rerun": "So r²SCAN and HSE06 were run again from r²SCAN's own ground state, which stops sooner, with less of that transfer, and those are the values here. Where a transfer is real, the first value may be the better one. PBEsol's correction for the images takes the new dipole too. At first r²SCAN gave 691.79 eV.", "doubt": "Its energy was slow to settle, probably as electrons drifted into a level that the hole pulls down. So every functional's value may include some or all of that transfer, and a measured line may be split, or lie higher. ", "binding_energy_eV": {"r²SCAN": 691.99, "HSE06": 692.05, "PBEsol": 691.9}, "shifts": [{"from": "free WF6's F bonded to W", "eV": {"r²SCAN": -1.41, "HSE06": -1.4, "PBEsol": -1.44}, "initial-state_part_in_r²SCAN_eV": -0.24, "final-state_part_in_r²SCAN_eV": -1.17}], "in_r²SCAN": {"bader_charge_without_and_with_the_hole_e": [-0.56, 0.07], "species'_gain_of_bader_electrons_with_the_hole": 0.31, "range_of_the_like_atoms'_initial-state_shifts_from_this_one_eV": [-0.28, 0.0], "correction_for_the_hole's_images_already_included_eV": 3.02}}, {"line": "O 1s", "atom": "O6", "which_is": "surface O bonded to 2 Al, and to W of the species", "atoms_like_it_with_itself": 1, "bond_lengths_ang": {"Al": [1.77, 1.9], "species W": [2.02]}, "height_over_the_clean_face's_outermost_heavy_atom_ang": 0.1, "binding_energy_eV": {"r²SCAN": 537.65, "HSE06": 537.73, "PBEsol": 537.66}, "shifts": [{"from": "the substrate's own line", "eV": {"r²SCAN": 0.78, "HSE06": 0.9, "PBEsol": 0.77}, "initial-state_part_in_r²SCAN_eV": 0.97, "final-state_part_in_r²SCAN_eV": -0.19}], "in_r²SCAN": {"bader_charge_without_and_with_the_hole_e": [-1.4, -0.84], "correction_for_the_hole's_images_already_included_eV": 2.87}}, {"line": "O 1s", "atom": "O7", "which_is": "surface O bonded to 2 Al, and to W of the species", "atoms_like_it_with_itself": 1, "bond_lengths_ang": {"Al": [1.86, 2.01], "species W": [1.89]}, "height_over_the_clean_face's_outermost_heavy_atom_ang": -0.1, "binding_energy_eV": {"r²SCAN": 538.01, "HSE06": 538.06, "PBEsol": 538.0}, "shifts": [{"from": "the substrate's own line", "eV": {"r²SCAN": 1.14, "HSE06": 1.23, "PBEsol": 1.12}, "initial-state_part_in_r²SCAN_eV": 1.66, "final-state_part_in_r²SCAN_eV": -0.52}], "in_r²SCAN": {"bader_charge_without_and_with_the_hole_e": [-1.34, -0.83], "correction_for_the_hole's_images_already_included_eV": 2.87}}, {"line": "Al 2p3/2", "atom": "Al8", "which_is": "surface Al bonded to 4 O, and to F of the species", "atoms_like_it_with_itself": 1, "bond_lengths_ang": {"O": [1.8, 1.84, 1.86, 1.89], "species F": [1.71]}, "height_over_the_clean_face's_outermost_heavy_atom_ang": -1.1, "binding_energy_eV": {"r²SCAN": 80.5, "HSE06": 80.47, "PBEsol": 80.23}, "shifts": [{"from": "the substrate's own line", "eV": {"r²SCAN": 0.49, "HSE06": 0.51, "PBEsol": 0.45}, "initial-state_part_in_r²SCAN_eV": 0.31, "final-state_part_in_r²SCAN_eV": 0.18}], "in_r²SCAN": {"bader_charge_without_and_with_the_hole_e": [2.5, 2.99], "correction_for_the_hole's_images_already_included_eV": 2.69}}, {"line": "Al 2p3/2", "atom": "Al9", "which_is": "surface Al bonded to 3 O, and to F of the species", "atoms_like_it_with_itself": 1, "bond_lengths_ang": {"O": [1.66, 1.76, 1.77], "species F": [1.78]}, "height_over_the_clean_face's_outermost_heavy_atom_ang": -0.2, "binding_energy_eV": {"r²SCAN": 80.5, "HSE06": 80.51, "PBEsol": 80.27}, "shifts": [{"from": "the substrate's own line", "eV": {"r²SCAN": 0.49, "HSE06": 0.55, "PBEsol": 0.5}, "initial-state_part_in_r²SCAN_eV": 0.1, "final-state_part_in_r²SCAN_eV": 0.39}], "in_r²SCAN": {"bader_charge_without_and_with_the_hole_e": [2.48, 2.98], "correction_for_the_hole's_images_already_included_eV": 2.79}}, {"line": "Al 2p3/2", "atom": "Al10", "which_is": "surface Al bonded to 5 O, and to F of the species", "atoms_like_it_with_itself": 1, "bond_lengths_ang": {"O": [1.82, 1.83, 1.85, 1.9, 2.01], "species F": [1.99]}, "height_over_the_clean_face's_outermost_heavy_atom_ang": -0.9, "binding_energy_eV": {"r²SCAN": 80.86, "HSE06": 80.84, "PBEsol": 80.54}, "shifts": [{"from": "the substrate's own line", "eV": {"r²SCAN": 0.84, "HSE06": 0.87, "PBEsol": 0.77}, "initial-state_part_in_r²SCAN_eV": 0.72, "final-state_part_in_r²SCAN_eV": 0.12}], "in_r²SCAN": {"bader_charge_without_and_with_the_hole_e": [2.52, 3.0], "correction_for_the_hole's_images_already_included_eV": 2.73}}], "agreement_of_the_functionals": {"shifts_whose_sign_they_agree_on": 10, "shifts_whose_sign_they_disagree_on": 0, "their_mean_span": "0.09 eV, or 7% of the shifts' mean size"}, "clean_face's_top_atoms'_binding_energies_in_r²SCAN_eV": ["O bonded to 3 Al, 0.7 Å deep: 536.45", "O bonded to 3 Al, 1.3 Å deep: 537.56", "Al bonded to 4 O, 1.8 Å deep: 80.06", "O bonded to 2 Al, 1.2 Å deep: 535.84", "O bonded to 2 Al, 0.9 Å deep: 536.95", "Al bonded to 5 O, 0.9 Å deep: 79.80", "Al bonded to 5 O, 2.2 Å deep: 80.39", "Al bonded to 3 O, 0.5 Å deep: 79.98"], "structure": {"about": "In Å, with z along the outward normal. The atoms with lines are numbered, and the rest of the species and the slab's nearest atoms follow.", "cell_ang": [[10.363, 0.0, 0.0], [-0.074, 10.699, 0.0], [0.0, 0.0, 23.0]], "atoms": ["W1 0.00 0.00 0.00", "F2 -1.66 -3.08 -1.75", "F3 -1.85 0.55 -0.51", "F4 1.95 0.82 -0.13", "F5 1.20 -1.30 0.50", "O6 0.06 1.48 -1.37", "O7 -0.23 -0.93 -1.63", "Al8 -0.26 -2.53 -2.57", "Al9 1.78 1.73 -1.66", "Al10 -1.27 0.60 -2.42", "F -1.11 -1.03 1.04", "F -0.05 1.27 1.33", "O 2.74 3.05 -1.97", "O 2.25 0.50 -2.82", "O 0.35 -4.21 -2.82", "O -2.37 2.01 -2.77", "O -0.29 0.56 -3.97", "O 1.36 -2.08 -3.31", "O -2.77 -0.44 -2.73", "O -1.27 -2.27 -4.15", "Al -2.97 -1.92 -3.67", "Al -3.73 0.97 -3.25", "O -3.98 -3.30 -3.07", "Al 1.19 -0.44 -3.86", "Al 1.88 -3.79 -3.88", "Al -0.92 -5.14 -3.48", "Al 3.95 0.29 -3.21", "Al -0.74 -3.22 -5.57", "Al 4.23 3.28 -2.81", "Al -2.01 3.32 -3.78", "O -2.45 -5.85 -2.97", "O 0.94 -3.68 -5.43", "Al -4.01 -5.04 -3.21", "O -5.30 1.61 -2.69", "O 1.58 2.22 -5.08", "O -3.64 0.88 -4.96"]}, "run_times": ["the ground state of a slab in VASP, in PBEsol and then r²SCAN and then HSE06, with its answer to a field (106 atoms): 796 s on 16 vCPUs (AMD EPYC).", "a core hole of a slab in VASP, in PBEsol and then r²SCAN and then HSE06, 10 runs (106 atoms): 447 to 1,189 s each on 16 vCPUs (AMD EPYC, Intel Xeon).", "a core hole of a slab in VASP, in r²SCAN and then HSE06, 2 runs (106 atoms): 564 to 1,460 s each on 16 vCPUs (AMD EPYC, Intel Xeon)."]}